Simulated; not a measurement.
{"formula": "Ag3RuCl8", "space_group": "C222", "property": "orbital make-up of the electronic states", "method": {"name": "r²SCAN+rVV10, with Löwdin's projections of the states", "program": "our DFT code", "known_error": "In our tests on 61 crystals, our DFT code and VASP agreed within 0.05 eV on a centre and 1 point on a share nine times in ten, but another choice of orbitals often changes a share by 10 to 60% of itself, and typically moves a centre by 0.1 eV, or by 0.3 for an early metal's d and 0.7 for a metal's p."}, "notes": ["Our DFT code projects the states on free atoms' orbitals, made orthogonal by Löwdin's method, and our own script averages over energy, so counts and shares are approximate.", "A shell's centre is the mean energy of the middle 80% of its filled states, over all its element's atoms, and its marks are the means around their 10% and 90% points. Its count includes its share of the bonds, so a formally empty shell has one too.", "Energies are from the Fermi level, and states are counted down to −12 eV, or −17 for Cl 3p. A shell may have gaps between its marks, so its centre is a mean and needn't be a level. Weight in a distant band can pull a mark far out, and the centre too.", "Densities of states are of both spins, and are converged to about 5%, except beside narrow peaks and in dips. Those at the Fermi level are averaged over about 0.1 eV, so beside a steep edge they take in its tail.", "The rest of the states lies in shells that aren't named, such as most elements' outer s, or in no orbital, as between the atoms. Most metals' empty p shells aren't projected on, so their neighbours' counts and shares take in part of that weight.", "The remaining notes are on the crystal's structure and ground state.", "Without a U, r²SCAN+rVV10 can turn an insulating oxide or halide with moments into a metal.", "r²SCAN+rVV10 can give a metal moments that are too large, or that the real one lacks, and can choose the wrong order."], "caution": "The crystal's structure or ground state is in some doubt; see the notes after the results.", "values": {"filled_shells": {"Ag 4d": {"electrons_per_atom": 9.7, "centre_eV": -2.68, "lower_mark_eV": -4.4, "upper_mark_eV": -1.0}, "Ru 4d": {"electrons_per_atom": 6.3, "centre_eV": -3.28, "lower_mark_eV": -5.3, "upper_mark_eV": -0.5}, "Cl 3p": {"electrons_per_atom": 5.4, "centre_eV": -3.1, "lower_mark_eV": -5.1, "upper_mark_eV": -0.9}}, "states_at_the_fermi_level_per_eV_per_atom": 0.4, "mean_states_per_eV_per_atom_in_ranges_from_the_fermi_level": {"−1.5 to 0 eV": 0.87, "−0.3 to 0 eV": 0.58, "0 to 0.3 eV": 0.38, "0 to 1.5 eV": 0.17}, "shares_at_the_fermi_level_percent": {"Cl 3p": 46, "Ru 4d": 26, "Ag 4d": 25, "the rest": 2}, "states_at_the_fermi_level_per_eV_per_atom_of_its_element": {"Ag 4d": 0.41, "Ru 4d": 1.28, "Cl 3p": 0.28}}, "structure": {"cell": {"a": 6.953, "b": 10.767, "c": 7.678}, "sites": [["Ag", "2a", 0, 0, 0], ["Ag", "4k", 0.25, 0.25, 0.7594], ["Ru", "2d", 0, 0, 0.5], ["Cl", "4g", 0, 0.2314, 0], ["Cl", "4h", 0, 0.2186, 0.5], ["Cl", "8l", 0.2394, -0.0026, 0.7118]], "relaxed_in": "r²SCAN+rVV10", "starting_structure": "a calculated one from the Alexandria database"}, "ground_state": {"method": "r²SCAN+rVV10", "program": "our DFT code", "energy_above_hull_meV_per_atom": 18, "magnetic_order": "ferromagnetic"}, "notes_on_the_results": {"notes": ["Within 1.5 eV of the Fermi level the density of states, per eV and atom and averaged over about 0.1 eV, is highest (1.28) at −1.40 eV. Within 1.5 eV of the Fermi level it is lowest (0.000) at +1.30 eV.", "The remaining notes are on the crystal's structure and ground state.", "Another structure of this formula, one built by analogy with a form of Ag₃PuCl₈, in space group R-3m, lies 17 meV per atom below the crystal.", "The ground state leaves out spin–orbit coupling, which is strong on Ru, and can change or remove the moments, and with them the order and any gap."]}, "run_times": {"this_property": ["Our DFT code, r²SCAN+rVV10 single point with density of states, 2 runs (12 atoms, 1,089-point k-mesh for the density of states, spin-polarised): 86 s (180 k-points) and 5.0 min (567 k-points) on 16 vCPUs."]}}